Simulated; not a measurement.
{"formula": "MoTe2", "space_group": "P6_3/mmc", "property": "a dopant's or impurity's charge states, levels and formation energy", "of": {"defect": "Se on Te's site"}, "series": ["Guests on Te's site in MoTe2 (P6_3/mmc)", "Se on Te's site in different crystals"], "results": {"r²SCAN+rVV10": {"method": {"name": "r²SCAN+rVV10 supercell at one k-point, searched from several starting structures in PBEsol, corrected for its size, and set against HSE06's band edges, with the energies of the states that are stable or nearly so from a larger supercell of 114 atoms at four k-points", "program": "VASP 6.6.1 for the supercells and the alignment of the band edges, and our DFT code for the host's permittivities, gap in HSE06 and competing phases, with our own scripts for the search, the relaxations and the size correction", "known_error": "As it's run here, against 16 measured levels of s and p elements on a site (12 in Si or Ge), this method was 0.09 eV off on average, or 7% of the gap (34% at worst), where guessing mid-gap is 31% off. That passed our mark. It gave no value for 2 more. The tests of the method as it's run here weren't blind: the calculation, and our rules for which values count, were refined after results on those cases had been seen, though nothing was fitted to them. Formation energies were checked only for 8 interstitial 3d metals in Si, and were 0.43 eV (16%) from measured ones on average, and mostly too low.", "formation_energies": "They are VASP's, all raised by 0.01 eV, which is our DFT code's difference from it on single points at a charge of 0, each with its own elements. That is because VASP's PAW files here are lighter."}, "values": {"host_band_gap_in_HSE06_eV": 1.19, "stable_charges": [0], "transition_levels": [], "formation_energy_with_fermi_level_at_valence_band_top_eV": {"0": 0.09}, "formation_energy_with_fermi_level_in_mid_gap_eV": 0.09, "growth_for_these_energies": {"favours_the_defect": "most", "chemical_potentials_from_elements_at_0_K_eV": {"Se": -0.67, "Te": 0.0}, "in_equilibrium_with": ["solid MoSe₂ from the Materials Project"]}}, "bader_charges": {"method": "Bader's partition of r²SCAN+rVV10's density in our DFT code, on VASP's structures and spins, in units of e. They are usually much smaller than formal charges.", "by_the_cell's_charge": {"0": {"guest": -0.64, "atom_that_it_replaces": -0.34, "nearest_neighbours": [{"element": "Mo", "count": 3, "mean_charge": 0.75, "in_the_perfect_crystal": 0.68}]}}}, "second_code": {"method": "Our DFT code repeated the stable states in r²SCAN+rVV10 as single points on VASP's structures and spins, with its own PAW files and its own energies of the elements. It then searched each for a lower electronic state, with the spin free and the atoms held. The structures, the band edges, any change in a larger supercell and any hydrogen-like estimate are taken from the first calculation, so those aren't checked.", "formation_energy_from_the_elements_in_mid_gap": {"VASP_eV": -0.59, "dft_eV": -0.59, "difference_as_percent": 1.3}, "search_by_charge": {"0": "It found no state more than 0.05 eV lower."}}}, "HSE06": {"method": {"name": "HSE06 supercell at one k-point, with the atoms relaxed from where r²SCAN+rVV10 left them after a search in PBEsol, and corrected for its size, with r²SCAN+rVV10's changes of energy in a larger supercell of 114 atoms at four k-points", "program": "Our DFT code, after the semilocal runs in VASP 6.6.1, with our own scripts for the search, the relaxations and the size correction", "known_error": "As it's run here, against 18 measured levels of s and p elements on a site (13 in Si or Ge), this method was 0.08 eV off on average, or 9% of the gap (36% at worst), and mostly too high, where guessing mid-gap is 32% off. That passed our mark. The tests of the method as it's run here weren't blind: the calculation, and our rules for which values count, were refined after results on those cases had been seen, though nothing was fitted to them."}, "values": {"host_band_gap_eV": 1.21, "stable_charges": [0], "transition_levels": []}}, "DD-RSH-CAM": {"method": {"name": "DD-RSH-CAM supercell at one k-point, with the atoms relaxed from where r²SCAN+rVV10 left them after a search in PBEsol, and corrected for its size, with r²SCAN+rVV10's changes of energy in a larger supercell of 114 atoms at four k-points", "program": "Our DFT code, after the semilocal runs in VASP 6.6.1, with our own scripts for the search, the relaxations and the size correction", "known_error": "As it's run here, against 16 measured levels of s and p elements on a site (13 in Si or Ge), this method was 0.10 eV off on average, or 10% of the gap (42% at worst), and mostly too high, where guessing mid-gap is 31% off. That passed our mark. It gave no value for 2 more. The tests of the method as it's run here weren't blind: the calculation, and our rules for which values count, were refined after results on those cases had been seen, though nothing was fitted to them."}, "values": {"host_band_gap_eV": 1.14, "stable_charges": [0], "transition_levels": []}}}, "agreement": "The functionals r²SCAN+rVV10, HSE06 and DD-RSH-CAM agree that this defect stays neutral, with no donor or acceptor level. These results aren't independent: the hybrids start from r²SCAN+rVV10's structures and spins, or from each other's, and try no other charge, and r²SCAN+rVV10 takes HSE06's band edges.", "formation_energy_from_the_elements_in_mid_gap": {"about": "The guest comes from its element at 0 K, and any atom that it replaces returns to its own, so no compound limits their chemical potentials. The Fermi level is in the middle of HSE06's gap, and each method has its own lowest charge there. The elements have r²SCAN's structures and magnetic orders in each method, but for weak moments and moves worth under 0.05 eV, and any change that r²SCAN found in a larger supercell is added in each. Unless it's noted otherwise, the r²SCAN and rev-vdW-DF2 values are VASP's, shifted by our DFT code's difference from it on single points in r²SCAN. The HSE06 value comes from the same code and supercells as its levels, with no dispersion forces. The rev-vdW-DF2 value comes from single points in VASP on r²SCAN's structures and spins, at each charge within 0.5 eV of the lowest in r²SCAN. HSE06's and rev-vdW-DF2's formation energies haven't been checked against measurements.", "r²SCAN+rVV10": {"program": "VASP, shifted towards our DFT code", "charge": 0, "energy_eV": -0.59}, "HSE06": {"program": "our DFT code", "charge": 0, "energy_eV": -0.53, "by_charge_with_fermi_level_at_valence_band_top_eV": {"0": -0.53}}, "rev-vdW-DF2": {"program": "VASP, shifted towards our DFT code", "charge": 0, "energy_eV": -0.54}, "agreement": {"on_the_sign": "they agree", "spread_eV": 0.06, "spread_as_percent_of_the_mean_size": 11}}, "explaining_quantities": {"about": "These are for the first supercell, and the charges that came out stable, except those whose energy is only an estimate. Each functional relaxes from the last one's structure, and stops once it's predicted to gain under 8 meV more (16 in r²SCAN, after its first step), so distances may be a few hundredths of an Å off its own minimum, or still the last one's. One k-point can split bonds that should be equal, by as much as 6% for a soft centre in a narrow gap, and so a splitting of that size doesn't show a real distortion. A guest's move off its site may be false too. Orbitals are Kohn–Sham ones at the supercell's one k-point, which misses the band edges, and count from that functional's own valence-band top with no correction for the cell's charge, so they aren't transition levels. The nearest atoms needn't all be bonded.", "host_band_edges_on_r²SCAN+rVV10's_structure_with_the_mean_potentials_aligned": {"r²SCAN+rVV10": {"valence_band_top_eV": 0.0, "conduction_band_bottom_eV": 0.86}, "HSE06": {"valence_band_top_eV": -0.25, "conduction_band_bottom_eV": 0.94}}, "host_static_permittivity_in_r²SCAN_principal_values": [8.9, 20.4, 20.4], "r²SCAN+rVV10": {"moments_and_shares": "within VASP's atomic spheres", "nearest_atoms_of_the_replaced_atom_Å": {"Mo": [2.71, 2.72, 2.72]}, "by_charge": {"0": {"no_atom_moved_in_this_functional": true, "nearest_atoms_Å": {"Mo": [2.54, 2.54, 2.54]}, "guest_off_its_site_Å": 0.22, "largest_move_of_a_host_atom_Å": 0.06, "the_cell's_moment_μB": 0, "highest_filled_orbital": {"eV": -0.12, "percent_on_the_guest": 1}, "lowest_empty_orbital": {"eV": 1.11, "percent_on_the_guest": 0}}}}, "HSE06": {"moments_and_shares": "Hirshfeld's and Voronoi's, in our DFT code", "nearest_atoms_of_the_replaced_atom_Å": {"Mo": [2.7, 2.71, 2.71]}, "by_charge": {"0": {"no_atom_moved_in_this_functional": true, "nearest_atoms_Å": {"Mo": [2.53, 2.53, 2.53]}, "guest_off_its_site_Å": 0.22, "largest_move_of_a_host_atom_Å": 0.06, "the_cell's_moment_μB": 0, "highest_filled_orbital": {"eV": -0.14, "percent_on_the_guest": 2}, "lowest_empty_orbital": {"eV": 1.48, "percent_on_the_guest": 1}}}}, "DD-RSH-CAM": {"moments_and_shares": "Hirshfeld's and Voronoi's, in our DFT code", "nearest_atoms_of_the_replaced_atom_Å": {"Mo": [2.7, 2.71, 2.71]}, "by_charge": {"0": {"no_atom_moved_in_this_functional": true, "nearest_atoms_Å": {"Mo": [2.53, 2.53, 2.53]}, "guest_off_its_site_Å": 0.22, "largest_move_of_a_host_atom_Å": 0.06, "the_cell's_moment_μB": 0, "highest_filled_orbital": {"eV": -0.12, "percent_on_the_guest": 2}, "lowest_empty_orbital": {"eV": 1.42, "percent_on_the_guest": 1}}}}}, "structure": {"host": {"relaxed_in": "r²SCAN+rVV10", "relaxed_by": "our DFT code", "cell": {"a": 3.542, "c": 14.181}, "sites": [["Mo", "2c", "1/3", "2/3", 0.25], ["Te", "4f", "1/3", "2/3", 0.6235]], "starting_structure": "a measured one from the Crystallography Open Database"}, "defect_in_r²SCAN+rVV10": {"supercell_vectors_Å": [[10.627, 0.0, 0.0], [5.313, 9.203, 0.0], [0.0, 0.0, 14.181]], "the_16_nearest_atoms_from_the_guest_by_charge_Å": {"0": [["Mo", -1.72, -1.0, 1.57], ["Mo", 1.74, -0.99, 1.58], ["Mo", 0.01, 2.0, 1.58], ["Te", 0.0, 0.0, 3.43], ["Te", -1.75, 3.05, -0.23], ["Te", 1.76, -3.04, -0.22], ["Te", -3.52, 0.0, -0.22], ["Te", -1.76, -3.05, -0.22], ["Te", 1.76, 3.05, -0.22], ["Te", 3.52, 0.0, -0.22], ["Te", -1.76, -1.02, -3.72], ["Te", 0.01, 2.04, -3.72], ["Te", 1.78, -1.02, -3.72], ["Mo", 0.01, -4.08, 1.56], ["Mo", -3.53, 2.05, 1.56], ["Mo", 3.55, 2.05, 1.56]]}}}, "notes": {"on all the methods": ["Charges from +2 to −2 were calculated, in a supercell of 54 atoms whose images lie 10.6 Å apart. There, at one mean-value k-point, away from Γ, VASP relaxed 21 defect structures with PBEsol, and then, with r²SCAN+rVV10, the best at each charge that the defect held. A relaxation stops, often at its first step in the second functional, once it is predicted to gain under 4 meV more in the first or 8 meV in the second (16 after its first step), and that gain is counted. One that runs out of steps may have up to 50 meV left. The size correction (after Kumagai and Oba) uses a static permittivity of 9 to 20 by axis. That correction takes the crystal as uniform, and served for the search's comparisons of sites, structures and spins in PBEsol and r²SCAN+rVV10, and for relaxation energies. For the formation energies and levels it was then replaced, in each functional and supercell, by a like correction for a Gaussian charge in a stack of dielectric slabs, one for each layer, with 0.5 Å of vacuum between them and the same overall permittivities. That includes a dipole across the nearest gap between layers, whose size was matched to the far atoms' potentials. None of the tests against measurements used the slabs. Of the structures in PBEsol, 4 began from random distortions, at a charge of 0. Where PBEsol left other forms near the best there, the lowest few were relaxed in r²SCAN+rVV10 too. That stage found no clearly lower state that is counted.", "Each layer's mean position in its plane was held, since in a supercell one defect can make whole layers slide, as it couldn't in a large crystal.", "An electron that might trap itself beside it wasn't sought.", "Only the nearest neighbours are listed, so longer bonds may be left out.", "Every value leaves out spin–orbit coupling, which in r²SCAN+rVV10 hardly changes the host's gap.", "The host was relaxed with its symmetry kept. On a coarser k-mesh that both codes took, VASP's gap with the supercell's PAW files differs from our DFT code's in HSE06 by −0.004 eV (−0.3%), and in DD-RSH-CAM by +0.008 eV (+0.7%).", "DD-RSH-CAM's share of exact exchange comes from the electronic permittivity in r²SCAN, and wasn't made self-consistent. Fitted to the screening in the random-phase approximation on r²SCAN's bands, its inverse range is 1.32 Å⁻¹.", "The search can still miss a lower structure. In 91 settled defects of a random sample, twelve further random starting structures at each charge that they held lowered the least energy at some Fermi level by over 0.1 eV in 11, in r²SCAN's first supercell. The median of those falls was 0.4 eV (17% of the gap), and the largest 1.9 eV. Counting unstable charges too, 27 of 424 states fell by over 0.1 eV. This record's values include no such further random structures.", "To scale any error here, 0.1 eV is 8.4% of this crystal's gap in HSE06. The tests and other runs of ours that the methods' notes cite mostly used earlier builds of the programs."], "on r²SCAN+rVV10": ["Aligned by the mean electrostatic potential, HSE06's valence-band top lies 0.25 eV below r²SCAN+rVV10's, and its conduction-band bottom 0.08 eV above r²SCAN+rVV10's, whose gap is 0.86 eV with the supercell's settings. Unless it is said below, a deep level stays put while those edges move, so its depth changes by that edge's shift.", "With r²SCAN+rVV10, VASP also relaxed the states that are stable or nearly so in a larger supercell, of 114 atoms whose images lie 15.4 Å apart, and corrected them likewise. That changed their energies by −0.01 eV at 0. In that cell they and the perfect crystal were last relaxed with four k-points in place of one, which by itself changed their energies by up to 0.01 eV. The results include those changes, while the structures are the first cell's. Any other charge takes the change of the nearest one that was repeated. Counting from the valence-band top, the first cell alone gave no level in the gap.", "The defect is neutral at every Fermi level, with no level in the gap.", "At a charge of 0, it has 3 Mo at 2.54 Å, where Te had 3 Mo at 2.72 Å.", "The chemical potentials rest on energies at 0 K in r²SCAN+rVV10, by our DFT code, of the elements, the host and any competing phases, each relaxed within its symmetry and searched for lower magnetic states in small cells. Those phases were picked from lists of known and predicted crystals by earlier calculations and learned potentials' estimates, so one may have been missed. Unmeasured cells that seem to be only the host with a little of the guest weren't counted.", "The formation energy depends only on the difference between the two chemical potentials, and other pairs may give the same."], "on HSE06": ["Our DFT code then relaxed the perfect cell and one of the defect's structures in HSE06, on the same lattice but without dispersion forces. The perfect cell's atoms moved by up to 0.02 Å, which gained 0.13 eV, and the defect's structures were given the same moves beforehand. The valence-band top and the gap of 1.21 eV are HSE06's by our DFT code for the crystal's own cell, whose atoms were relaxed likewise, but on a k-mesh and with its symmetry kept. That widened the gap by 0.02 eV.", "At each structure's end our DFT code searched for a lower electronic state, with the net spin free. The atoms were held in that search, so it can miss a state that is lower only once they have moved. For the states that count it found none more than 0.03 eV lower.", "With r²SCAN+rVV10, VASP also relaxed the states that are stable or nearly so in a larger supercell, of 114 atoms whose images lie 15.4 Å apart, and corrected them likewise. That changed their energies by −0.01 eV at 0. In that cell they and the perfect crystal were last relaxed with four k-points in place of one, which by itself changed their energies by up to 0.01 eV. HSE06 wasn't run in that cell, and its energies at those charges are given the same changes. Any other charge takes the change of the nearest one that was repeated.", "The defect is neutral at every Fermi level, with no level found in the gap. No positive state was found to be stable in the gap. No negative state was found to be stable in the gap.", "Counting from the valence-band top, the study from r²SCAN+rVV10's energies, in HSE06's gap of 1.19 eV on r²SCAN's structure, has no level in the gap.", "At a charge of 0, it has 3 Mo at 2.53 Å, where Te had 3 Mo at 2.71 Å.", "The defect's own relaxation in HSE06 gained 0.00 eV at 0."], "on DD-RSH-CAM": ["Our DFT code then relaxed the perfect cell and one of the defect's structures in DD-RSH-CAM, on the same lattice but without dispersion forces. The perfect cell's atoms moved by up to 0.02 Å, which gained 0.09 eV, and the defect's structures were given the same moves beforehand. The valence-band top and the gap of 1.14 eV are DD-RSH-CAM's by our DFT code for the crystal's own cell, whose atoms were relaxed likewise, but on a k-mesh and with its symmetry kept. That widened the gap by 0.01 eV. DD-RSH-CAM's share of exact exchange falls from 100% at short range to 6% at long range, which is the inverse of the crystal's electronic permittivity, and is half way between at 0.4 Å. Where a band edge is made of d levels whose shell isn't full, DD-RSH-CAM's gap can be far too wide: by 1 to 3 eV in the monoxides from MnO to NiO (Liu et al., 2020, J. Phys.: Condens. Matter 32, 015502). In our tests it is 0.7 eV too wide in TiO₂, whose shell is empty, and in LiCoO₂, whose cobalt has no moment, it is 6.5 eV where HSE06 gives 4.2.", "At each structure's end our DFT code searched for a lower electronic state, with the net spin free. The atoms were held in that search, so it can miss a state that is lower only once they have moved. For the states that count it found none more than 0.03 eV lower.", "With r²SCAN+rVV10, VASP also relaxed the states that are stable or nearly so in a larger supercell, of 114 atoms whose images lie 15.4 Å apart, and corrected them likewise. That changed their energies by −0.01 eV at 0. In that cell they and the perfect crystal were last relaxed with four k-points in place of one, which by itself changed their energies by up to 0.01 eV. DD-RSH-CAM wasn't run in that cell, and its energies at those charges are given the same changes. Any other charge takes the change of the nearest one that was repeated.", "The defect is neutral at every Fermi level, with no level found in the gap. No positive state was found to be stable in the gap. No negative state was found to be stable in the gap.", "Counting from the valence-band top, the study from r²SCAN+rVV10's energies, in HSE06's gap of 1.2 eV, has no level in the gap.", "At a charge of 0, it has 3 Mo at 2.53 Å, where Te had 3 Mo at 2.71 Å.", "The defect's own relaxation in DD-RSH-CAM gained 0.00 eV at 0."]}, "run_times": ["HSE06 single point, with a search for lower states, in our DFT code (54 atoms): 388 s on 8 vCPUs (AMD EPYC).", "HSE06 relaxation, with a search for lower states, in our DFT code, 2 runs (54 atoms): 198 to 541 s each on 8 vCPUs (AMD EPYC).", "HSE06 band edges of the host in our DFT code (6 atoms): 5 s on 16 vCPUs (AMD EPYC).", "HSE06 relaxation of the host's own cell in our DFT code (6 atoms): 12 s on 8 vCPUs (AMD EPYC).", "HSE06 band edges of the host in our DFT code (6 atoms): 23 s on 8 vCPUs (Intel Xeon).", "DD-RSH-CAM single point, with a search for lower states, in our DFT code (54 atoms): 519 s on 8 vCPUs (AMD EPYC).", "DD-RSH-CAM relaxation, with a search for lower states, in our DFT code, 2 runs (54 atoms): 305 to 1,665 s each on 8 vCPUs (AMD EPYC, Intel Xeon).", "DD-RSH-CAM band edges of the host in our DFT code (6 atoms): 8 s on 16 vCPUs (AMD EPYC).", "DD-RSH-CAM relaxation of the host's own cell in our DFT code (6 atoms): 12 s on 8 vCPUs (AMD EPYC).", "DD-RSH-CAM band edges of the host in our DFT code (6 atoms): 22 s on 8 vCPUs (Intel Xeon).", "HSE06 single point of a reference in our DFT code, 2 runs (3 atoms): 17 to 22 s each on 8 vCPUs (AMD EPYC).", "r²SCAN+rVV10 single point, with a search for lower states, in our DFT code, 2 runs (54 atoms): 200 to 244 s each on 8 vCPUs (AMD EPYC, Intel Xeon).", "r²SCAN+rVV10 single point of a reference in our DFT code, 2 runs (3 atoms): 3 to 18 s each on 8 vCPUs (AMD EPYC, Intel Xeon)."]}